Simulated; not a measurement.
{"formula": "ZnZrN2", "space_group": "P3m1", "property": "point defect", "of": {"defect": "Zn on N's site", "site": ["N", "1c", "2/3", "1/3", 0.1898]}, "method": {"name": "HSE06 supercell at one k-point, with the atoms held where r²SCAN left them after a search in PBEsol, and corrected for its size", "program": "VASP 6.6.1, with our DFT code for the band gap and the permittivities, and pydefect 0.10.1 for the correction", "known_error": "This sort of defect wasn't checked systematically, but donors' levels deeper than 0.1 eV were 0.3 eV from measured ones on average, and anion vacancies' 0.5 eV."}, "notes": ["The remaining notes are on the crystal's structure and ground state.", "The gap in r²SCAN is typically 20 to 30% too narrow, by our tests."], "caution": "Some of these results are doubtful; see the notes after them.", "structure": {"cell": {"a": 3.279, "c": 5.274}, "sites": [["Zn", "1a", 0, 0, 0], ["Zr", "1b", "1/3", "2/3", 0.4479], ["N", "1a", 0, 0, 0.6332], ["N", "1c", "2/3", "1/3", 0.1898]], "relaxed_in": "r²SCAN", "starting_structure": "a calculated one from the Materials Project"}, "values": {"host_band_gap_eV": 3.21, "stable_charges": null, "transition_levels": [{"charges": "+3/-1", "above_valence_band_eV": null, "below_conduction_band_eV": null}, {"charges": "-1/-2", "above_valence_band_eV": 2.72, "below_conduction_band_eV": 0.49}, {"charges": "-2/-3", "above_valence_band_eV": 3.0, "below_conduction_band_eV": 0.21}]}, "ground_state": {"method": "r²SCAN", "program": "our DFT code", "energy_above_hull_meV_per_atom": 0, "magnetic_order": "none"}, "notes_on_the_results": {"notes": ["Charges from +3 to −3 were calculated, in a supercell of 72 atoms whose images lie 9.8 Å apart. There, at one mean-value k-point, away from Γ, VASP relaxed 24 defect structures with PBEsol, and then, with r²SCAN, the best at each charge that the defect held. A relaxation stops, often at its first step in the second functional, once it is predicted to gain under 4 meV more in the first or 8 meV in the second, and that gain is counted. One that runs out of steps may have up to 50 meV left. The size correction (after Kumagai and Oba) uses a static permittivity of 14 to 48 by axis. Of two sites it is on the one that is lowest at a charge of −3, by 0.51 eV in PBEsol. Its other charges were started only there, and on another site its levels may differ.", "VASP then ran HSE06 on seven of the defect's structures and on the perfect cell, with the atoms held. Those are the states that were stable in r²SCAN or might become so, and the hybrid hasn't tested any other charge. The valence-band top is the perfect cell's highest level, moved by r²SCAN's step from its k-point to the true top, and the gap of 3.2 eV is HSE06's by our DFT code.", "The study in r²SCAN has these doubts. The energy at a charge of −3 turns on whether one of its orbitals shifts with a band edge from r²SCAN to HSE06, so neither that nor its levels are settled. The closed shell at a charge of +1 came out unstable beside a stable open one, from whose structure it wasn't started. So a lower form or spin of it may have been missed, and its energy and levels aren't settled. That charge may be the lowest in mid-gap, so the energy there isn't settled. Whether a charge more negative than −2 is stable isn't known, since that turns on an energy that this method can't give. The hybrid ran only on its structures, so a level beside a charge of +1 isn't settled here either.", "As the Fermi level rises through the gap, the defect's charge seems to go from +3 to −1, then −2, then −3. (+3/−1) isn't settled, and came out 2.55 eV above the valence-band top and 0.66 eV below the conduction-band bottom. It takes more than one electron at once (negative U), and there the charge +2 lies 0.03 eV higher, +1 lies 0.11 eV higher and 0 lies 0.03 eV higher. (−1/−2) lies 2.72 eV above the valence-band top and 0.49 eV below the conduction-band bottom. (−2/−3) lies 3.00 eV above the valence-band top and 0.21 eV below the conduction-band bottom.", "Counting from the valence-band top, the study from r²SCAN's energies, in the same gap, has (+3/0) at 2.45 eV; (0/−1) at 2.46 eV; (−1/−2) at 2.60 eV; (−2/−3) at 2.86 eV. Not all of that study's levels are settled.", "At a charge of −3, it has 3 Zn at 2.26 Å and 3 Zr at 2.59 Å, where N had 3 Zn at 2.14 Å and 3 Zr at 2.33 Å, and lies 0.6 Å off the site. At a charge of −2, with one unpaired electron and 65% of the atoms' spin on three Zr and one Zn, it has 3 Zn at 2.26 Å and 3 Zr at 2.65 Å, where N had 3 Zn at 2.14 Å and 3 Zr at 2.33 Å, and lies 0.6 Å off the site. At a charge of −1, it has 3 Zn at 2.27 Å and 3 Zr at 2.72 Å, where N had 3 Zn at 2.14 Å and 3 Zr at 2.33 Å, and lies 0.6 Å off the site. At a charge of +3, it has 3 N at 2.15 Å and 3 Zn at 2.43 Å, where N had 3 Zn at 2.14 Å and 3 Zr at 2.33 Å (of which 3 Zr are now 3.70 Å away), and lies 1.8 Å off the site.", "That near the conduction-band bottom, and at so high a charge, (−2/−3) may not lie in the gap at all, given the error of the correction for the cell's size.", "No charge more positive than +3 was calculated, though it may reach one, so a level may be missing. Only the nearest neighbours are listed, so longer bonds may be left out.", "In r²SCAN another spin lay about as low at a charge of −1. The hybrid wasn't run with that spin, so such a charge may be more stable than it seems here.", "HSE06 often makes so wide a gap too narrow, by a few tenths of an eV or, in the widest, by over 2 eV, so levels may lie further from one edge or both than is given, and one just inside the true gap may be missed."]}, "run_times": {"this_property": ["Our DFT code, r²SCAN single point (4 atoms, 240 k-points): 5 s on 4 vCPUs (AMD EPYC).", "Our DFT code, HSE06 single point with band energies, 2 runs (4 atoms, 240 k-points): 15 s (bands at 1 k-point) and 16 s (bands at 2 k-points) on 16 vCPUs (AMD EPYC).", "Our DFT code, r²SCAN single point with band energies (4 atoms, 450 k-points, bands at 4 k-points): 5 s on 4 vCPUs (AMD EPYC).", "Our DFT code, r²SCAN DFPT Γ-point phonons, permittivity and Born charges with their ground state (4 atoms, 240 k-points, further k-points of its own for the field's response): 20 s on 4 vCPUs (AMD EPYC).", "pydefect, finite-size charge corrections, 33 runs: 2 to 4 s each on 4 vCPUs, summing to 89 s.", "Its runs, timed or not, include those on the perfect crystal, and the semilocal search for the defect's structures."]}}